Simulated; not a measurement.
{"formula": "SnGeS3", "space_group": "P2_1/c", "property": "relaxed structure and ground state", "method": {"name": "LAK", "program": "VASP 6.6.1", "in_general": "The crystal is relaxed with density functional theory in VASP, a plane-wave PAW code, using LAK, a meta-GGA functional, with spin. DFT starts from a learned potential's guess (PET-MAD or PET-OMat) where that lies near the starting structure, and from the starting structure too where the guess goes far. A few collinear magnetic orders are tried wherever a moment survives, and the relaxation keeps the starting symmetry unless such an order lowers it. All this is at 0 K, for perfectly ordered crystals, without zero-point energy, spin–orbit coupling, a Hubbard U or long-range dispersion forces. VASP gives the energies, forces and stresses, and our own optimiser moves the atoms and the cell, with the stress corrected for the finite cutoff."}, "values": {"volume_Å3_per_atom": 27.56, "density_g_per_cm3": 3.46, "formation_energy_eV_per_atom": -0.469, "band_gap_eV": 2.24, "least_direct_gap_eV": 2.24, "magnetic_order": "none"}, "structure": {"cell": {"a": 7.478, "b": 11.129, "c": 6.937, "beta": 107.3}, "sites": [["Sn", "4e", 0.1439, 0.0516, 0.2849], ["Ge", "4e", 0.3053, 0.7213, 0.4815], ["S", "4e", 0.0531, 0.6649, 0.8945], ["S", "4e", 0.2144, 0.53, 0.4301], ["S", "4e", 0.4977, 0.2354, 0.7004]], "relaxed_in": "LAK", "starting_structure": "a measured one from the Crystallography Open Database", "before_relaxation": {"space_group": "P2_1/c", "cell": {"a": 7.27, "b": 10.197, "c": 6.846, "beta": 105.34}, "sites": [["Sn", "4e", 0.1247, 0.0815, 0.2738], ["Ge", "4e", 0.3189, 0.7084, 0.4967], ["S", "4e", 0.0519, 0.6783, 0.9191], ["S", "4e", 0.2241, 0.5054, 0.4132], ["S", "4e", 0.4874, 0.2158, 0.6856]]}}, "measured": ["Measured at an unlisted temperature: a = 7.270 Å, b = 10.197 Å, c = 6.846 Å and β = 105.34° (Sejkora et al., European Journal of Mineralogy, 2001; COD 9005509). The relaxed volume is 12.6% larger. In the measured cell, the relaxed fractional coordinates put the farthest atom 0.34 Å from its measured place."], "notes_on_the_results": {"notes": ["Relaxed SnGeS₃: space group P2_1/c, 20 atoms in the primitive cell, 27.56 Å³ per atom, 3.46 g/cm³", "Neighbours: Sn has 4 S (3 at 2.66 to 2.82 and 1 at 3.26 Å) [SnS₄, all to one side, with angles of 77 to 164°; 1 more S at 3.55 Å]. Ge has 4 S at 2.20 to 2.27 Å [GeS₄ tetrahedron, angles 101 to 119°]. S1 has 1 Ge at 2.20 Å and 2 Sn at 2.67 and 3.26 Å. S2 has 1 Ge at 2.23 Å and 2 Sn at 2.66 and 2.82 Å. S3 has 2 Ge at 2.26 and 2.27 Å (102° apart). The shortest Ge–Ge distance is 3.53 Å and Sn–Ge 3.82 Å.", "The strongest bonds, judged by their lengths, form layers, and the shortest contact between those is Sn–S at 3.73 Å.", "DFT ends in this structure both from the starting structure and from a learned potential's guess.", "Formation energy: −0.469 eV per atom, from grey Sn (space group Fd-3m), Ge (space group Fd-3m) and orthorhombic S₈ (space group Fddd).", "Magnetism: no moments survive from a start with parallel spins.", "Band gap (LAK): 2.24 eV, direct, at the zone-boundary point k = (0.5, 0, 0). Here k is in the reciprocal axes of the conventional cell."]}, "run_times": {"this_calculation": ["VASP, LAK single point, 2 runs (20 atoms, 12 k-points, spin-polarised, light settings): 8.5 to 9.4 min each on 4 vCPUs (Intel Xeon).", "The learned potential PET-OMat, finite-difference Hessian to precondition DFT's relaxation, 4 runs (20 atoms): 11 to 12 s each on 4 vCPUs (AMD EPYC), summing to 46 s.", "VASP, LAK relaxation, 4 runs (20 atoms): from 14 min (48 k-points, 4 steps) to 41 min (8 k-points, 16 steps) on 16 vCPUs, summing to 1.8 h.", "VASP, LAK single point with band energies (20 atoms, 20 k-points, bands at 134 k-points): 25 min on 16 vCPUs (AMD EPYC).", "Together these used 36 vCPU-hours."]}}